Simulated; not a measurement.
{"formula": "Ca2MnH6", "space_group": "Fm-3m", "property": "effective masses", "method": {"name": "r²SCAN without spin–orbit coupling or phonons, as the bare bands' conductivity masses, averaged over each edge's carriers at 300 K", "program": "The DFT code and BoltzTraP2 26.3.1", "known_error": "We have no test on magnets or on bands as narrow as its holes', whose masses depend strongly on the functional, and whose real carriers often hop as small polarons."}, "notes": ["The distance to the next band is the least at one k-point, among the states within 0.1 eV of the edge.", "The masses are averaged over magnetic domains.", "The moments are held in their order, which a real crystal may have lost at 300 K. Another order, even of nearly the same energy, can halve or double a heavy mass.", "The remaining notes are on the crystal's structure and ground state.", "r²SCAN can choose the wrong magnetic order, or give one to a crystal that really has none."], "caution": "Some of these results are doubtful; see the notes after them.", "values": {"electron_mass_mₑ": 1.7, "electron_density_of_states_mass_mₑ": 1.8, "effective_density_of_conduction_states_at_300_K_per_cm3": 6.3e+19, "distance_to_the_next_conduction_band_of_its_spin_eV": 1.28, "hole_mass_mₑ": 18, "hole_density_of_states_mass_mₑ": 24, "effective_density_of_valence_states_at_300_K_per_cm3": 2.9e+21, "distance_to_the_next_valence_band_of_its_spin_eV": 0.0}, "structure": {"cell": {"a": 7.077}, "sites": [["Ca", "8c", 0.25, 0.25, 0.25], ["Mn", "4a", 0, 0, 0], ["H", "24e", 0.2331, 0, 0]], "relaxed_in": "r²SCAN", "starting_structure": "a calculated one, made by putting other elements into a structure from the Materials Project or the Crystallography Open Database and relaxing it with the learned potential PET-OMat"}, "ground_state": {"method": "r²SCAN", "program": "dft", "energy_above_hull_meV_per_atom": 0, "magnetic_order": "antiferromagnetic"}, "notes_on_the_results": {"notes": ["Two bands of one spin meet at the valence top, to within 5 meV.", "The gap of these bands, 0.56 eV, is well under HSE06's, 2.14, but HSE06 can overstate the gaps of such compounds, so either may be the nearer.", "The real crystal may be a metal, without these band edges.", "The magnetic cell is twice as large as the crystal's primitive cell. That folds the bands, so the next band can be the same one, brought from another wavevector.", "The remaining notes are on the crystal's structure and ground state.", "In its magnetic order, a distortion strains the crystal by up to 2.1% and shifts atoms by up to 0.04 Å, which is averaged out in the structure that is given.", "Without a U, the gap in r²SCAN of a compound with moments on an open d shell can be several times too narrow."]}, "run_times": {"this_property": ["r²SCAN single point with band energies, 5 runs (18 atoms, 216 k-points, spin-polarised): from 10 s (bands at 99 k-points) to 16 s (bands at 40 k-points) on 16 vCPUs (AMD EPYC), summing to 61 s.", "BoltzTraP2, band interpolation and Boltzmann transport (18 atoms, 6 bands, 176 irreducible k-points): 5 s on 4 vCPUs (Intel Xeon).", "Together these used 17 vCPU-minutes."]}}